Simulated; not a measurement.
{"formula": "LiSb2F7", "space_group": "Pnma", "property": "Bader charges", "method": {"name": "r²SCAN+rVV10, with Bader's analysis of the density", "program": "our DFT code", "known_error": "In our tests on over 100 crystals, our DFT code's and VASP's mean charges of an element differed by 0.01 e in the median, and by about 0.3 e at most, in perchlorates, where our DFT code's match a calculation with all the electrons."}, "notes": ["A Bader charge is not an oxidation state: in a salt it's usually smaller, and in an alloy it also counts how the atoms share the space.", "Our own script averages the atoms' charges, and gives any maximum of the density on a bond between two like atoms of a non-metal or metalloid to those atoms.", "The values leave out spin–orbit coupling.", "The remaining notes are on the crystal's structure and ground state.", "The gap of a halide in r²SCAN+rVV10 is typically 25 to 35% too narrow, by our tests."], "caution": "The crystal's structure or ground state is in some doubt; see the notes after the results.", "structure": {"cell": {"a": 8.516, "b": 14.351, "c": 4.631}, "sites": [["Li", "4c", 0.0821, 0.25, 0.1449], ["Sb", "8d", 0.1086, 0.5992, 0.2864], ["F", "4c", 0.4087, 0.25, 0.6259], ["F", "8d", -0.0058, 0.6567, 0.6022], ["F", "8d", 0.1495, -0.0019, 0.5974], ["F", "8d", 0.1978, 0.153, 0.9432]], "relaxed_in": "r²SCAN+rVV10", "starting_structure": "a calculated one from the Materials Project"}, "values": {"mean_charges_e": {"Li": 0.92, "Sb": 2.25, "F": -0.78}, "mean_basin_volumes_Å3": {"Li": 3.0, "Sb": 18.2, "F": 14.5}}, "ground_state": {"method": "r²SCAN+rVV10", "program": "our DFT code", "energy_above_hull_meV_per_atom": 0, "magnetic_order": "none"}, "notes_on_the_results": {"notes": ["The remaining notes are on the crystal's structure and ground state.", "Learned potentials relaxed some other structures of this formula and put them higher, and DFT didn't calculate them, so one may still be lower."]}, "run_times": {"this_property": ["Our DFT code, r²SCAN+rVV10 single point with Bader charges (40 atoms, 72 k-points): 30 s on 16 vCPUs (AMD EPYC)."]}}